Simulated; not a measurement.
{"formula": "Gd3Mg3CuIn2", "space_group": "P-62m", "property": "plasma frequency and Fermi velocity", "method": {"name": "r²SCAN", "program": "The DFT code and BoltzTraP2 26.3.1", "known_error": "In our tests on 28 metals, its plasma frequencies missed the measured ones by 13% in the median and were mostly too high, most of all in the magnets Fe and FeSn, at 1.7 and 2.6 times the measured."}, "notes": ["BoltzTraP2 interpolated the bands from 1025 irreducible k-points. The sums over the Fermi surface are at 300 K, without spin–orbit coupling. The plasma frequency is Drude's, unscreened. All electrons are taken to have one mean free path λ, which isn't calculated. Correlations that make electrons heavier are left out.", "These are the figures of the magnetic order that is given, and can change much with that order.", "The remaining notes are on the crystal's structure and ground state.", "r²SCAN can choose the wrong magnetic order in a metal."], "values": {"plasma_frequency_eV": 2.3, "rms_fermi_velocity_1e5_m_per_s": 3.27, "resistivity_times_mean_free_path_1e-16_ohm_m2": 34.5, "lowest_plasma_frequency_eV": 1.58, "highest_plasma_frequency_eV": 3.31, "resistivity_times_mean_free_path_along_best_axis_1e-16_ohm_m2": 18.8, "resistivity_times_mean_free_path_along_worst_axis_1e-16_ohm_m2": 59.6}, "structure": {"cell": {"a": 7.509, "c": 4.532}, "sites": [["Gd", "3f", 0.4046, 0, 0], ["Mg", "3g", 0.7669, 0, 0.5], ["Cu", "1a", 0, 0, 0], ["In", "2d", "1/3", "2/3", 0.5]], "relaxed_in": "r²SCAN", "starting_structure": "a calculated one from the Open Quantum Materials Database"}, "ground_state": {"method": "r²SCAN", "program": "dft", "energy_above_hull_meV_per_atom": 4, "magnetic_order": "antiferromagnetic"}, "notes_on_the_results": {"notes": ["The plasma frequency is 1.58 eV in the ab plane and 3.31 along c, with a root mean square of 2.30. On their own k-mesh, these sums have 0.47 states per eV and atom at the Fermi level.", "The resistivity times λ is 59.6 × 10⁻¹⁶ Ω m² in the ab plane and 18.8 along c, with a harmonic mean of 34.5."]}, "run_times": {"this_property": ["r²SCAN single point with band energies, 8 runs (18 atoms, 288 k-points, spin-polarised): from 2.2 min (bands at 57 k-points) to 9.3 min (bands at 513 k-points) on 16 vCPUs, summing to 46 min.", "BoltzTraP2, band interpolation and Boltzmann transport, 4 runs (18 atoms, 18 bands): from 5 s (57 irreducible k-points) to 9 s (1,025 irreducible k-points) on 4 vCPUs (AMD EPYC), summing to 27 s.", "Together these used 12 vCPU-hours."]}}